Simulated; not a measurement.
{"formula": "K4Tl3Br8", "space_group": "C2/m", "property": "band gap", "method": {"name": "HSE06, without phonons or spin–orbit coupling", "program": "dft", "known_error": "In our tests HSE06 left no gap in two magnets that are measured to have one of about 1 eV or more."}, "notes": ["The calculation keeps the crystal's symmetry, so it could miss a gap that needs orbitals or charges to order, or atoms to pair.", "The remaining notes are on the crystal's structure and ground state.", "Without a U, r²SCAN+rVV10 can turn an insulating oxide or halide with moments into a metal.", "r²SCAN+rVV10 can give a metal moments that are too large, or that the real one lacks, and can choose the wrong order."], "caution": "The crystal's structure or ground state is in some doubt; see the notes after the results.", "structure": {"cell": {"a": 12.722, "b": 12.827, "c": 9.037, "beta": 134.03}, "sites": [["K", "2a", 0, 0, 0], ["K", "2d", 0, 0.5, 0.5], ["K", "4e", 0.25, 0.25, 0], ["Tl", "2b", 0, 0.5, 0], ["Tl", "4f", 0.25, 0.25, 0.5], ["Br", "4g", 0, 0.2486, 0], ["Br", "4h", 0, 0.2486, 0.5], ["Br", "4i", 0.2466, 0, 0.5001], ["Br", "4i", 0.257, 0, 0.0099]], "relaxed_in": "r²SCAN+rVV10", "starting_structure": "a calculated one from the Alexandria database"}, "values": {"band_gap_eV": 0.0}, "ground_state": {"method": "r²SCAN+rVV10", "program": "dft", "energy_above_hull_meV_per_atom": 67, "band_gap_eV": 0.0, "band_gap_with_spin_orbit_eV": 0.0, "magnetic_order": "ferromagnetic", "kind_of_order_is_decided_in_this_method": false}, "notes_on_the_results": {"notes": ["Neither spin has a gap at the Fermi level in HSE06.", "The remaining notes are on the crystal's structure and ground state.", "The magnetic order is undecided, since no order with opposed spins was tried.", "By the formula's charges, its Tl has a partly filled s shell, so in the real crystal those ions may split into two valences, and have no moments. In our tests the lowest forms of BaBiO₃, SrBiO₃ and BiO₂ had two Bi sites and no moments."]}, "run_times": {"this_property": ["HSE06 single point with band energies (15 atoms, 3×3×3 k-mesh, bands at 13 k-points, spin-polarised): 62 s on 32 vCPUs (Intel Xeon)."]}}